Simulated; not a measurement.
{"formula": "Mn4Zn2CN", "space_group": "P-3m1", "property": "Bader charges", "method": {"name": "r²SCAN, with Bader's analysis of the density", "program": "our DFT code", "known_error": "In our tests on over 100 crystals, our DFT code's and VASP's mean charges of an element differed by 0.01 e in the median, and by about 0.3 e at most, in perchlorates, where our DFT code's match a calculation with all the electrons."}, "notes": ["Sites are numbered by element in the order of the structure's list, and are given only where an element's atoms differ by 0.05 e or more.", "A Bader charge is not an oxidation state: in a salt it's usually smaller, and in an alloy it also counts how the atoms share the space.", "Our own script averages the atoms' charges, and gives any maximum of the density on a bond between two like atoms of a non-metal or metalloid to those atoms.", "Electrons between the atoms, as in an electride, count as an atom's unless the density has a maximum there.", "The remaining notes are on the crystal's structure and ground state.", "r²SCAN can give a metal moments that are too large, or that the real one lacks, and can choose the wrong order.", "r²SCAN's large moments on Mn made several metals' volumes over 5% too large in our tests."], "caution": "The crystal's structure or ground state is in some doubt; see the notes after the results.", "structure": {"cell": {"a": 2.868, "c": 13.002}, "sites": [["Mn", "2d", "1/3", "2/3", 0.0859], ["Mn", "2d", "1/3", "2/3", 0.4113], ["Zn", "2d", "1/3", "2/3", 0.7531], ["C", "1a", 0, 0, 0], ["N", "1b", 0, 0, 0.5]], "relaxed_in": "r²SCAN", "starting_structure": "a calculated one from the Open Quantum Materials Database"}, "values": {"mean_charges_e": {"Mn": 0.86, "Zn": -0.24, "C": -1.4, "N": -1.56}, "charges_of_unlike_sites_e": {"Mn1": 0.82, "Mn2": 0.9}, "mean_basin_volumes_Å3": {"Mn": 10.5, "Zn": 15.6, "C": 9.6, "N": 9.7}}, "ground_state": {"method": "r²SCAN", "program": "our DFT code", "energy_above_hull_meV_per_atom": 44, "magnetic_order": "antiferromagnetic"}, "notes_on_the_results": {"notes": ["The remaining notes are on the crystal's structure and ground state.", "In its magnetic order, a distortion strains the crystal by up to 3.0% and shifts atoms by up to 0.06 Å, which is averaged out in the structure that is given."]}, "run_times": {"this_property": ["Our DFT code, r²SCAN single point with Bader charges (16 atoms, 648 k-points, spin-polarised): 57 s on 16 vCPUs (AMD EPYC)."]}}